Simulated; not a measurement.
{"formula": "Rh2CrGa", "space_group": "P4/mmm", "property": "orbital make-up of the electronic states", "method": {"name": "r²SCAN, with Löwdin's projections of the states", "program": "our DFT code", "known_error": "In our tests on 61 crystals, our DFT code and VASP agreed within 0.05 eV on a centre and 1 point on a share nine times in ten, but another choice of orbitals often changes a share by 10 to 60% of itself, and typically moves a centre by 0.1 eV, or by 0.3 for an early metal's d and 0.7 for a metal's p."}, "notes": ["Our DFT code projects the states on free atoms' orbitals, made orthogonal by Löwdin's method, and our own script averages over energy, so counts and shares are approximate.", "A shell's centre is the mean energy of the middle 80% of its filled states, over all its element's atoms, and its marks are the means around their 10% and 90% points. Its count includes its share of the bonds, so a formally empty shell has one too.", "Energies are from the Fermi level, and states are counted down to −12 eV, or −17 for Cr 3d, Ga 4s and Ga 4p. A shell may have gaps between its marks, so its centre is a mean and needn't be a level. Weight in a distant band can pull a mark far out, and the centre too.", "Densities of states are of both spins, and are converged to about 5%, except beside narrow peaks and in dips. Those at the Fermi level are averaged over about 0.1 eV, so beside a steep edge they take in its tail.", "The rest of the states lies in shells that aren't named, such as most elements' outer s, or in no orbital, as between the atoms. Most metals' empty p shells aren't projected on, so their neighbours' counts and shares take in part of that weight.", "The remaining notes are on the crystal's structure and ground state.", "r²SCAN puts the magnetic metals Cr, Fe and Co too low in energy beside many of their compounds, so one that has been made can seem unstable, most of all where that element is among its competing phases.", "r²SCAN can give a metal moments that are too large, or that the real one lacks, and can choose the wrong order."], "values": {"filled_shells": {"Rh 4d": {"electrons_per_atom": 8.4, "centre_eV": -2.94, "lower_mark_eV": -4.9, "upper_mark_eV": -1.1}, "Cr 3d": {"electrons_per_atom": 4.8, "centre_eV": -2.07, "lower_mark_eV": -4.7, "upper_mark_eV": -0.4}, "Ga 4s": {"electrons_per_atom": 1.1, "centre_eV": -7.64, "lower_mark_eV": -9.3, "upper_mark_eV": -3.1}, "Ga 4p": {"electrons_per_atom": 2.2, "centre_eV": -4.03, "lower_mark_eV": -6.7, "upper_mark_eV": -1.4}}, "states_at_the_fermi_level_per_eV_per_atom": 0.54, "mean_states_per_eV_per_atom_in_ranges_from_the_fermi_level": {"−1.5 to 0 eV": 0.87, "−0.3 to 0 eV": 0.68, "0 to 0.3 eV": 0.46, "0 to 1.5 eV": 0.5}, "shares_at_the_fermi_level_percent": {"Rh 4d": 60, "Cr 3d": 34, "Ga 4p": 3, "Ga 4s": 1, "the rest": 3}, "states_at_the_fermi_level_per_eV_per_atom_of_its_element": {"Rh 4d": 0.65, "Cr 3d": 0.73, "Ga 4s": 0.016, "Ga 4p": 0.059}}, "structure": {"cell": {"a": 4.219, "c": 3.071}, "sites": [["Rh", "2e", 0, 0.5, 0.5], ["Cr", "1a", 0, 0, 0], ["Ga", "1c", 0.5, 0.5, 0]], "relaxed_in": "r²SCAN", "starting_structure": "a calculated one from the Open Quantum Materials Database"}, "ground_state": {"method": "r²SCAN", "program": "our DFT code", "energy_above_hull_meV_per_atom": 9, "magnetic_order": "antiferromagnetic"}, "notes_on_the_results": {"notes": ["Within 1.5 eV of the Fermi level the density of states, per eV and atom and averaged over about 0.1 eV, is highest (1.46) at −0.70 eV. It stays above half of that from −1.03 to −0.53 eV. Within 1.5 eV of the Fermi level it is lowest (0.31) at +0.60 eV.", "The remaining notes are on the crystal's structure and ground state.", "The crystal lies 9 meV per atom above another structure of this formula, one from the Materials Project in space group Fm-3m."]}, "run_times": {"this_property": ["Our DFT code, r²SCAN single point with density of states (8 atoms, 9×9×9 k-mesh, 16×16×16 k-mesh for the density of states, spin-polarised): 31 s on 16 vCPUs (Intel Xeon)."]}}